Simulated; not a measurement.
{"formula": "Fe2(HPO3)F2", "space_group": "Pnma", "property": "band gap", "method": {"name": "HSE06, without phonons or spin–orbit coupling", "program": "dft", "known_error": "In our tests on 44 magnetic insulators of 3d metals, HSE06 missed the measured gap, mostly an edge of absorption, by 0.7 eV on average, and was usually too wide."}, "notes": ["Excitations within a partly filled d shell can absorb light far below this gap.", "Coordinates of k are in the reciprocal axes of the conventional cell.", "The remaining notes are on the crystal's structure and ground state.", "r²SCAN+U can choose the wrong magnetic order, or give one to a crystal that really has none."], "values": {"band_gap_eV": 4.07, "gap_type": "direct", "valence_top_at": "zone-boundary point k = (0, 0, 0.5)", "conduction_bottom_at": "zone-boundary point k = (0, 0, 0.5)", "least_direct_gap_eV": 4.07, "sizes_of_the_largest_moments_within_atomic_spheres_μB": {"Fe": 3.48}}, "structure": {"cell": {"a": 7.347, "b": 10.058, "c": 5.496}, "sites": [["Fe", "8d", 0.0979, 0.0617, 0.2476], ["H", "4c", 0.2579, 0.25, 0.8149], ["P", "4c", 0.3366, 0.25, 0.5847], ["O", "4c", 0.1821, 0.25, 0.3935], ["O", "8d", 0.0469, 0.6243, 0.0641], ["F", "8d", 0.1524, 0.5465, 0.5817]], "relaxed_in": "r²SCAN+U (U = 2.5 eV on Fe)", "starting_structure": "a calculated one from the Materials Project"}, "ground_state": {"method": "r²SCAN+U", "program": "dft", "energy_above_hull_meV_per_atom": 0, "band_gap_eV": 3.38, "magnetic_order": "antiferromagnetic"}, "run_times": {"this_property": ["HSE06 single point with band energies (36 atoms, 18 k-points, bands at 6 k-points, spin-polarised): 1.8 min on 16 vCPUs (AMD EPYC)."]}}